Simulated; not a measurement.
{"formula": "Ti3Al", "space_group": "Pm-3n", "property": "magnetic moments under pressure", "method": {"name": "r²SCAN, from cells of slightly less and more volume with the shape and atoms relaxed, at 0 K", "program": "dft", "known_error": "In our tests of r²SCAN on three strongly magnetic metals, the net moment's fall with pressure was within 12% of the measured one in two of them, but three times too small in YFe₂, and in 29 crystals whose d ln m/d ln V was 1 or more, another meta-GGA found no magnetic order in half, and typically differed by a factor of two in the rest."}, "notes": ["The remaining notes are on the crystal's structure and ground state.", "r²SCAN can give a metal moments that are too large, or that the real one lacks, and can choose the wrong order."], "caution": "The crystal's structure or ground state is in some doubt; see the notes after the results.", "structure": {"cell": {"a": 5.123}, "sites": [["Ti", "6c", 0.25, 0, 0.5], ["Al", "2a", 0, 0, 0]], "relaxed_in": "r²SCAN", "starting_structure": "a calculated one from the Alexandria database"}, "values": {"log_moment_slope_with_log_volume": 2.67, "hydrostatic_bulk_modulus_GPa": 110}, "measured": ["Measured on Ti3Al (P63/mmc): bulk modulus 113 GPa."], "ground_state": {"method": "r²SCAN", "program": "dft", "energy_above_hull_meV_per_atom": 66, "magnetic_order": "ferromagnetic", "kind_of_order_is_decided_in_this_method": false}, "notes_on_the_results": {"notes": ["With 2% less and more volume (steps of 0.02 in ln V), and the shape and atoms relaxed, in the same magnetic order, the pressure changes by +2.29 and −2.12 GPa, which is a bulk modulus of 110 GPa.", "The integral of the spin density's size, which is 0.47 μB per atom, changes by −5.40% when squeezed and by +5.27% when stretched, so d ln m/d ln V is 2.67. The net moment changes by −0.022 and +0.023 μB per formula unit.", "The remaining notes are on the crystal's structure and ground state.", "The crystal lies 66 meV per atom above another structure of this formula, one from the Materials Project in space group P6_3/mmc.", "The magnetic order is undecided, since the runs disagree on how the lowest states rank.", "In its magnetic order, a distortion shifts atoms by up to 0.01 Å, which is averaged out in the structure that is given."]}, "run_times": {"this_property": ["r²SCAN relaxation in a fixed cell, 5 runs (16 atoms, 320 k-points, spin-polarised): from 26 s (2 steps) to 61 s (4 steps) on 16 vCPUs (AMD EPYC), summing to 3.0 min."]}}